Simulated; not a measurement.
{"formula": "LiF", "space_group": "Fm-3m", "property": "sound speeds, the Debye temperature, and rough estimates of the thermal conductivity", "method": {"name": "Christoffel's equation for sound, starting from the crystal as relaxed in BEEF-vdW", "program": "VASP 6.6.1", "run_in": "BEEF-vdW", "by_quantity": ["Debye temperature, longitudinal speed of sound, transverse speed of sound: BEEF-vdW, from the elastic constants"], "in_general": "The elastic constants, from strained cells in the ground state's own method, give the speeds and the Debye temperature. Cahill's model gives the conductivity of a glass, and Slack's formula a rough one for the crystal, with no scattering calculated and the anharmonicity guessed from Poisson's ratio. In our test on 51 measured crystals, with r²SCAN's elastic constants, Slack's was typically off by a factor of 2.6, either way. The ground state's own program gives the stresses. Our own scripts fit the elastic constants to them, and apply the published formulas."}, "values": {"longitudinal_sound_speed_of_a_polycrystal_in_km/s": 7.04, "shear_sound_speed_of_a_polycrystal_in_km/s": 4.26, "Debye_mean_of_the_sound_speeds_in_km/s": 4.65, "highest_sound_speed_in_any_direction_in_km/s": 7.66, "lowest_sound_speed_in_any_direction_in_km/s": 3.36, "acoustic_impedance_of_a_polycrystal_in_MRayl": 17.8, "Debye_temperature_from_the_elastic_constants_in_K": 677, "least_lattice_thermal_conductivity_at_300_K_by_Cahill's_model_in_W/(m_K)": 1.57, "lattice_thermal_conductivity_at_300_K_by_Slack's_formula_in_W/(m_K)": 31.7}, "structure": {"cell": {"a": 4.087}, "sites": [["Li", "4a", 0, 0, 0], ["F", "4b", 0.5, 0.5, 0.5]], "relaxed_in": "BEEF-vdW", "starting_structure": "a measured one from the Crystallography Open Database"}, "notes_on_the_results": {"notes": ["Sound, from the elastic constants by VASP's BEEF-vdW: in a polycrystal 7.04 km/s lengthwise and 4.26 in shear, from a bulk modulus of 64.2 GPa, a shear modulus of 45.7 GPa and a density of 2.52 g/cm³. Its acoustic impedance is 17.8 MRayl.", "The three waves' speeds in km/s are 6.37, 4.99 and 4.99 along a. Over all directions they range from 3.36 to 7.66.", "Debye temperature: 677 K, from a mean speed of 4.65 km/s, which is over the single crystal's directions and weights the slowest waves most.", "Cahill's model gives 1.57 W/(m K) at 300 K for the conductivity that its lattice would have as a glass, which is roughly the least that it could have.", "Slack's formula gives 32 W/(m K) at 300 K, for 2 atoms in the primitive cell and a Grüneisen parameter of 1.33, which is only guessed from Poisson's ratio, 0.21. No scattering of phonons was calculated."]}, "run_times": {"this_calculation": ["The learned potential PET-OMat, finite-difference Hessian to precondition DFT's relaxation, 2 runs (2 atoms): 1 s each on 4 vCPUs (Intel Xeon).", "VASP, BEEF-vdW relaxation in a fixed cell for the elastic constants, 2 runs (2 atoms, 10×10×10 k-mesh, 1 step): 12 to 90 s each on 16 vCPUs (AMD EPYC).", "Together these used 27 vCPU-minutes."]}}